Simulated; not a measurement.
{"formula": "CoGe(BO3)2", "space_group": "R-3", "property": "refractive index and optical absorption", "method": {"name": "r²SCAN+U by independent particles, moved to HSE06's gap, without excitons, local fields, phonons or spin–orbit coupling", "program": "dft", "known_error": "We have no test on magnets, and in our tests on 54 other crystals with direct gaps over 1.2 eV, it missed the refractive index measured below the gap by 3% on average."}, "notes": ["In a magnet one shift for all transitions is crude, and those within an ion's own shell, which colour many such crystals, are missing.", "The onsets share the error of HSE06's gap. In our tests on 44 magnetic insulators of 3d metals, HSE06 missed the measured gap, mostly an edge of absorption, by 0.7 eV on average, and was usually too wide.", "Coordinates of k are in the reciprocal axes of the conventional cell.", "The remaining notes are on the crystal's structure and ground state.", "In our tests on oxides, the gap in r²SCAN with a U missed measured ones by 0.5 eV on average, and was about as often too wide as too narrow.", "r²SCAN+U can choose the wrong magnetic order, or give one to a crystal that really has none."], "caution": "Some of these results are doubtful; see the notes after them.", "structure": {"cell": {"a": 4.59, "c": 14.389}, "sites": [["Co", "3a", 0, 0, 0], ["Ge", "3b", 0, 0, 0.5], ["B", "6c", 0, 0, 0.2421], ["O", "18f", 0.0243, 0.3111, 0.2439]], "relaxed_in": "r²SCAN+U (U = 2.3 eV on Co)", "starting_structure": "a calculated one from the Alexandria database"}, "values": {"refractive_index_at_long_wavelengths": 1.82, "electronic_permittivity": 3.31, "refractive_index_at_589_nm": 1.84, "refractive_index_at_589_nm_by_polarisation": {"across c": 1.87, "along c": 1.79}, "birefringence_at_long_wavelengths": 0.078, "birefringence_at_589_nm": 0.081, "abbe_number": 59, "onset_of_direct_absorption_at_1_per_μm_eV": 5.18, "onset_above_band_gap_eV": 0.22, "onset_of_direct_absorption_at_10_per_μm_eV": 6.06, "direct_absorption_at_589_nm_per_μm": 0, "efficiency_of_an_ideal_solar_cell_0.5_μm_thick_by_direct_absorption_percent": 0.0}, "ground_state": {"method": "r²SCAN+U", "program": "dft", "energy_above_hull_meV_per_atom": 12, "magnetic_order": "ferromagnetic", "kind_of_order_is_decided_in_this_method": false}, "notes_on_the_results": {"notes": ["Every transition is moved up by 1.15 eV, which makes the least direct gap 4.97 eV, as in HSE06. That is also its band gap, to within 0.02 eV.", "The transition across r²SCAN+U's least direct gap, at the zone-boundary point k = (0, 0.5, 1), is forbidden or nearly so: its Kane energy 2|p|²/m is under 0.01 eV. No transition at that point up to 3.0 eV higher has a mean Kane energy of 1 eV.", "Some polarisation reaches 1 per μm at 5.16 eV, but from 5.27 to 5.89 eV none does, and only at 5.98 eV do they all. By axis, it is first reached at 5.16 eV across c and 5.98 eV along c. In between, the strongest absorption falls back to 0.00 per μm, at 5.43 eV.", "Up to 12 eV, the mean ε₂, smoothed, has peaks of 2.1 at 7.6 eV, 2.8 at 9.1 eV and 3.4 at 10.3 eV.", "A weaker band lies below the main absorption, and the onset at 1 per μm may be either's.", "The remaining notes are on the crystal's structure and ground state.", "The magnetic order is undecided, since the lowest states are too close to rank with confidence."]}, "run_times": {"this_property": ["HSE06 single point with band energies (10 atoms, 4×4×4 k-mesh, bands at 1 k-point, spin-polarised): 17 s on 16 vCPUs (AMD EPYC).", "r²SCAN+U single point with independent-particle optics, 2 runs (10 atoms, 8×8×8 k-mesh, spin-polarised): 23 s (1 k-point for the optics, 21 empty bands) and 1.9 min (29 empty bands) on 16 vCPUs (AMD EPYC).", "Together these used 40 vCPU-minutes."]}}